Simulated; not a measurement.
{"material": "amorphous SiO₂/largely crystalline HfO₂ with an oxide layer of 75% Y and 25% B", "family": "dipole layers between amorphous silica and largely crystalline hafnia", "design": {"dopant": "Y", "codopant": "B", "share": 25}, "added_cations_1e14_per_cm2": {"B": 1.81, "Y": 5.44}, "method": "Learned potentials made this structure. NEP89 quenched the two films, and PET-MAD relaxed them, and then, with every mass set to 25 u, melted the middle of the stack at 5000 K, held it at 3200 K for 4.5 ps, cooled it to 1400 K in 9 ps and then to 100 K, and relaxed it. r²SCAN at 500 eV (PAW, Γ point, dipole correction) then relaxed it for up to 12 steps, towards 0.12 eV/Å. Atoms tagged 0 stayed where the potentials put them, and those tagged 2 moved as one body. The undoped stacks' and crystalline oxides' values were calculated beforehand in the DFT code, with the same PAW files. A threshold shift is the vacuum step of a blank, which is the same stack with a layer of HfO₂, less this stack's.", "check_against_measurements": "This method missed its check: for six elements, differences between mean shifts were 0.32 V off, where 0.25 was allowed and predicting no change gives 0.44. That supports a large change's direction, and not its size. The other quantities are unchecked. No measured shift was compared for B. Measured with Y alone, in other stacks: −0.14 V for 0.1 nm of its oxide, and −0.22 V for 0.7 nm (Zheng et al., IEEE Transactions on Electron Devices, 2022).", "limits": "There is no silicon channel, gate metal or fixed charge, and the layer was put at the interface by hand. The potentials have no explicit long-range electrostatics. PET-MAD's energies favour large dipoles more than r²SCAN's do, so it probably exaggerates differences between layers. The slab's free faces can set its gap. The melt's height is fixed by an assumed volume for each oxide, which the added thickness mostly repeats.", "note": "This is one small glass. Its step scatters from glass to glass by 0.6 to 1.2 V, depending on the layer, so only the mean of many is a prediction. A state's shares are as the DFT code divides it among the atoms, and another division would give other shares.", "zero_of_the_shifts": "The blank only adds HfO₂ to HfO₂, which should shift nothing, yet its vacuum step lies 0.26 ± 0.05 V from that of the stack with no layer, for an unknown cause. So the zero of these shifts is unsure by about that much, and those from the blank were mostly more negative than the measured ones.", "threshold_shift_of_all_cells_V": {"mean": -0.289, "standard_error": 0.069, "cells": 127, "mean_from_the_stack_with_no_layer": -0.021}, "r2SCAN": {"vacuum_step_hafnia_less_silica_eV": -2.03, "slab_gap_eV": 4.028, "highest_filled_state_shares": {"O": 0.96, "Si": 0.03, "Hf": 0.0, "B": 0.0, "Y": 0.01}, "lowest_empty_state_shares": {"O": 0.39, "Si": 0.0, "Hf": 0.61, "B": 0.0, "Y": 0.0}, "threshold_shift_V": 0.335, "largest_force_left_eV_per_angstrom": 0.061, "dopants": {"B": {"effective_coordination_number": 3.0, "oxygen_bond_angstrom": 1.373, "share_of_its_oxygens_on_Si": 0.17, "share_of_its_oxygens_on_Hf": 0.17}, "Y": {"effective_coordination_number": 4.79, "oxygen_bond_angstrom": 2.245, "share_of_its_oxygens_on_Si": 0.55, "share_of_its_oxygens_on_Hf": 0.45}}, "Si_O_Si_bridges": 40, "oxygens_on_one_Si": 16, "O_O_bonds": 0}, "structure_from_the_learned_potentials": {"cell_angstrom": [10.5, 10.5, 29.0], "elements": "O O O O O Si Si O O O O O O O Si O O Si O O O Si Si Si Si O O Si O O O Si O Si O O O O O O O Si O O O Si O Si O O Si Si O O Si O Si O O Si Si O O O Si O Si O O Si O Si O O O O Hf Hf O Hf Hf O O O O O O O O Hf O O Hf Hf O Hf O Hf Hf O O O Hf O Hf Hf O Hf O Hf O O O O Hf O Hf Hf O Hf O Hf O Hf O O O O O O O O O O O O O O O Hf Hf Hf O O B O Y Y O O Y Y O O O O O B Y O Y O O O", "tags": "00010000110000011110000101110100111110010010011010111110110100111001111021121221221111122221212221111121122211212212122211121112221211222121211211111111111111111111", "positions_angstrom": [[8.595, 2.858, 5.176], [7.49, 2.323, 7.486], [4.572, 2.184, 7.77], [3.192, 6.97, 12.241], [8.938, 7.068, 8.427], [7.246, 3.088, 6.077], [4.482, 1.883, 6.181], [7.182, 4.684, 6.359], [6.425, 3.156, 12.47], [5.172, 8.352, 9.314], [0.291, 10.341, 7.84], [3.583, 8.041, 5.724], [9.866, 8.601, 6.134], [5.073, 6.066, 6.288], [10.054, 2.414, 5.778], [9.262, 5.689, 10.744], [9.394, 6.511, 13.202], [4.093, 1.917, 9.345], [2.674, 2.366, 9.97], [5.875, 2.416, 5.497], [7.478, 7.368, 6.326], [3.532, 6.531, 6.328], [8.811, 2.454, 8.408], [5.48, 8.617, 15.371], [6.568, 6.095, 6.862], [8.884, 4.082, 8.911], [4.316, 0.32, 9.672], [7.269, 3.18, 13.849], [2.935, 6.519, 7.848], [2.968, 5.219, 10.201], [10.207, 0.818, 5.44], [3.209, 9.513, 6.311], [4.096, 1.833, 12.552], [0.023, 10.116, 11.767], [0.421, 1.151, 11.926], [5.188, 2.769, 10.252], [8.967, 1.176, 9.353], [2.65, 5.409, 5.514], [6.499, 6.269, 8.484], [5.324, 6.161, 10.841], [4.184, 0.282, 5.936], [2.167, 3.931, 6.055], [0.692, 5.633, 8.98], [8.343, 9.506, 7.953], [10.048, 2.59, 7.388], [6.152, 7.165, 9.83], [7.214, 1.639, 14.423], [9.527, 10.202, 8.85], [8.864, 6.222, 15.875], [0.786, 3.398, 5.352], [3.904, 5.75, 11.418], [2.042, 7.983, 11.589], [10.085, 9.59, 10.263], [2.78, 8.671, 10.342], [10.296, 5.904, 11.963], [2.064, 4.099, 7.69], [3.88, 9.308, 9.333], [7.385, 4.191, 17.784], [1.741, 9.798, 5.716], [9.57, 5.595, 9.146], [8.673, 8.107, 7.158], [3.147, 9.31, 7.914], [0.823, 6.986, 11.328], [4.014, 7.956, 15.673], [8.153, 7.626, 16.231], [3.262, 2.797, 5.65], [2.335, 5.307, 8.76], [7.251, 7.792, 10.824], [2.974, 0.373, 14.962], [4.968, 2.995, 11.833], [1.303, 9.213, 12.373], [0.245, 10.005, 6.25], [3.99, 2.758, 23.758], [1.23, 10.354, 17.793], [6.569, 1.042, 18.344], [1.548, 2.757, 23.818], [7.849, 0.918, 19.814], [2.697, 4.507, 23.392], [9.198, 8.006, 21.804], [10.171, 9.19, 18.508], [0.109, 6.256, 22.294], [9.238, 9.762, 23.754], [6.819, 6.255, 20.234], [1.76, 2.36, 14.358], [8.483, 8.885, 15.233], [0.417, 7.434, 19.304], [6.523, 4.26, 14.846], [9.238, 2.761, 23.756], [6.796, 2.759, 23.811], [2.696, 1.006, 23.391], [6.477, 1.009, 21.993], [5.438, 10.011, 16.25], [7.943, 4.508, 23.385], [3.27, 4.246, 19.754], [1.548, 9.755, 23.817], [0.111, 2.758, 22.288], [9.2, 1.015, 21.8], [9.845, 4.892, 14.731], [2.186, 0.756, 19.365], [6.062, 9.797, 20.174], [9.708, 3.294, 16.028], [8.055, 2.921, 19.949], [2.697, 8.005, 23.394], [8.285, 8.04, 17.822], [0.881, 6.131, 17.662], [5.359, 6.259, 22.284], [6.473, 4.509, 21.994], [7.944, 8.008, 23.386], [5.103, 3.096, 20.168], [9.101, 3.241, 17.927], [3.95, 1.009, 21.806], [4.867, 5.248, 18.766], [6.797, 6.259, 23.809], [3.99, 9.761, 23.763], [7.09, 8.102, 19.607], [3.948, 8.013, 21.807], [2.3, 7.991, 20.02], [7.946, 1.009, 23.383], [1.225, 1.008, 22.002], [0.112, 9.756, 22.287], [8.61, 9.492, 19.807], [6.613, 4.338, 19.574], [3.436, 9.63, 19.594], [5.359, 2.758, 22.285], [0.298, 8.034, 16.826], [8.749, 3.647, 13.57], [1.997, 2.694, 19.871], [1.223, 4.509, 22.006], [1.55, 6.256, 23.824], [3.993, 6.259, 23.76], [9.331, 1.159, 18.424], [6.798, 9.759, 23.812], [4.515, 5.121, 15.893], [0.843, 9.753, 20.198], [9.195, 4.514, 21.801], [3.946, 4.512, 21.804], [9.238, 6.258, 23.765], [2.572, 6.074, 20.284], [1.225, 8.003, 22.005], [4.436, 6.6, 17.364], [5.359, 9.759, 22.288], [5.066, 10.317, 18.313], [0.672, 0.275, 15.01], [6.475, 8.01, 21.995], [5.283, 4.088, 15.379], [2.695, 7.472, 17.93], [1.842, 2.714, 11.972], [5.021, 0.908, 14.375], [1.114, 5.39, 15.669], [5.491, 8.09, 18.315], [9.067, 0.416, 14.662], [2.615, 3.772, 15.925], [5.898, 9.102, 13.879], [2.493, 4.779, 17.848], [0.588, 4.649, 12.655], [10.246, 4.743, 18.451], [9.194, 9.835, 12.724], [1.786, 1.036, 14.728], [7.825, 8.114, 12.826], [3.623, 1.155, 18.036], [2.032, 9.148, 16.149], [4.044, 4.346, 12.256], [6.497, 7.427, 15.925], [4.63, 2.883, 15.322]]}, "structure_after_r2SCAN": {"cell_angstrom": [10.5, 10.5, 29.0], "elements": "O O O O O Si Si O O O O O O O Si O O Si O O O Si Si Si Si O O Si O O O Si O Si O O O O O O O Si O O O Si O Si O O Si Si O O Si O Si O O Si Si O O O Si O Si O O Si O Si O O O O Hf Hf O Hf Hf O O O O O O O O Hf O O Hf Hf O Hf O Hf Hf O O O Hf O Hf Hf O Hf O Hf O O O O Hf O Hf Hf O Hf O Hf O Hf O O O O O O O O O O O O O O O Hf Hf Hf O O B O Y Y O O Y Y O O O O O B Y O Y O O O", "tags": "00010000110000011110000101110100111110010010011010111110110100111001111021121221221111122221212221111121122211212212122211121112221211222121211211111111111111111111", "positions_angstrom": [[8.595, 2.858, 5.176], [7.49, 2.323, 7.486], [4.572, 2.184, 7.77], [3.214, 6.939, 12.255], [8.938, 7.068, 8.427], [7.246, 3.088, 6.077], [4.482, 1.883, 6.181], [7.182, 4.684, 6.359], [6.535, 2.975, 12.348], [5.261, 8.412, 9.203], [0.291, 10.341, 7.84], [3.583, 8.041, 5.724], [9.866, 8.601, 6.134], [5.073, 6.066, 6.288], [10.054, 2.414, 5.778], [9.301, 5.709, 10.721], [9.609, 6.517, 13.128], [4.134, 1.925, 9.316], [2.707, 2.373, 9.887], [5.875, 2.416, 5.497], [7.478, 7.368, 6.326], [3.532, 6.531, 6.328], [8.811, 2.454, 8.408], [5.725, 8.532, 15.112], [6.568, 6.095, 6.862], [8.88, 4.081, 8.908], [4.391, 0.34, 9.661], [7.484, 3.094, 13.658], [2.935, 6.519, 7.848], [3.0, 5.21, 10.195], [10.207, 0.818, 5.44], [3.209, 9.513, 6.311], [4.164, 1.824, 12.384], [0.116, 10.121, 11.725], [0.582, 1.131, 11.783], [5.231, 2.84, 10.147], [8.965, 1.172, 9.35], [2.65, 5.409, 5.514], [6.499, 6.269, 8.484], [5.341, 6.265, 10.809], [4.184, 0.282, 5.936], [2.167, 3.931, 6.055], [0.693, 5.618, 8.958], [8.343, 9.506, 7.953], [10.048, 2.59, 7.388], [6.193, 7.221, 9.783], [7.448, 1.581, 14.287], [9.527, 10.202, 8.85], [9.08, 6.081, 15.679], [0.786, 3.398, 5.352], [3.96, 5.762, 11.394], [2.127, 7.974, 11.54], [10.1, 9.568, 10.252], [2.931, 8.677, 10.357], [10.431, 5.912, 11.85], [2.064, 4.099, 7.69], [3.955, 9.338, 9.293], [7.767, 4.108, 17.453], [1.741, 9.798, 5.716], [9.569, 5.594, 9.117], [8.673, 8.107, 7.158], [3.147, 9.31, 7.914], [0.924, 6.991, 11.17], [4.264, 7.863, 15.353], [8.381, 7.486, 16.029], [3.262, 2.797, 5.65], [2.335, 5.307, 8.76], [7.335, 7.836, 10.72], [3.209, 0.266, 14.675], [5.058, 3.002, 11.734], [1.364, 9.171, 12.336], [0.245, 10.005, 6.25], [4.557, 2.727, 23.424], [1.581, 10.228, 17.485], [6.956, 0.958, 17.979], [2.115, 2.727, 23.484], [8.181, 0.816, 19.504], [3.265, 4.476, 23.059], [9.765, 7.976, 21.47], [10.514, 9.085, 18.259], [0.676, 6.225, 21.96], [9.806, 9.731, 23.42], [6.992, 6.212, 19.92], [1.978, 2.283, 14.197], [8.683, 8.802, 15.124], [0.827, 7.321, 19.079], [6.763, 4.212, 14.627], [9.805, 2.73, 23.423], [7.364, 2.728, 23.477], [3.264, 0.976, 23.058], [7.044, 0.978, 21.659], [5.665, 9.931, 15.973], [8.511, 4.478, 23.051], [3.724, 4.183, 19.46], [2.115, 9.724, 23.483], [0.678, 2.728, 21.954], [9.767, 0.984, 21.466], [10.061, 4.776, 14.508], [2.506, 0.712, 19.034], [6.424, 9.808, 19.849], [9.911, 3.046, 15.698], [8.432, 2.823, 19.609], [3.264, 7.975, 23.06], [8.555, 7.835, 17.621], [1.187, 6.031, 17.402], [5.926, 6.228, 21.95], [7.04, 4.478, 21.66], [8.511, 7.977, 23.052], [5.554, 3.013, 19.838], [9.426, 3.09, 17.631], [4.517, 0.978, 21.472], [5.27, 5.077, 18.325], [7.364, 6.229, 23.476], [4.557, 9.73, 23.43], [7.354, 8.05, 19.3], [4.516, 7.982, 21.473], [2.747, 7.93, 19.664], [8.514, 0.978, 23.05], [1.793, 0.977, 21.668], [0.68, 9.726, 21.953], [8.927, 9.402, 19.514], [6.997, 4.28, 19.222], [3.792, 9.66, 19.316], [5.927, 2.728, 21.951], [0.558, 7.917, 16.588], [8.921, 3.624, 13.291], [2.38, 2.664, 19.583], [1.791, 4.479, 21.673], [2.117, 6.226, 23.491], [4.56, 6.228, 23.427], [9.689, 0.996, 18.078], [7.365, 9.729, 23.478], [4.712, 5.06, 15.552], [1.203, 9.702, 19.879], [9.762, 4.484, 21.468], [4.513, 4.482, 21.47], [9.806, 6.227, 23.431], [3.134, 6.054, 19.966], [1.792, 7.972, 21.671], [4.728, 6.514, 17.042], [5.926, 9.729, 21.954], [5.376, 10.318, 18.0], [0.901, 0.194, 14.795], [7.042, 7.979, 21.661], [5.508, 4.023, 15.106], [3.003, 7.436, 17.596], [1.938, 2.71, 11.867], [5.251, 0.838, 14.072], [1.344, 5.225, 15.454], [5.723, 8.042, 18.065], [9.27, 0.402, 14.736], [2.893, 3.646, 15.724], [6.143, 9.026, 13.631], [2.848, 4.77, 17.603], [0.74, 4.655, 12.522], [10.605, 4.573, 18.121], [9.323, 9.907, 12.718], [2.014, 0.944, 14.508], [8.049, 8.122, 12.67], [3.94, 1.174, 17.719], [2.274, 9.014, 15.804], [4.209, 4.369, 12.221], [6.707, 7.32, 15.714], [4.887, 2.798, 15.077]]}, "run_times": ["melt and quench of 2 cells with the learned potential PET-MAD, 64 runs (164 atoms): 1,966 to 5,581 s each on 4 vCPUs (AMD EPYC, Intel Xeon).", "r²SCAN relaxation, 127 runs (164 atoms): 121 to 955 s each on 16 vCPUs (AMD EPYC, Intel Xeon).", "HSE06 single point, 4 runs (164 atoms): 541 to 671 s each on 16 vCPUs (AMD EPYC)."]}